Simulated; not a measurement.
{"formula": "AgBiOSe", "space_group": "P4/nmm", "property": "electronic permittivity and Born charges", "method": {"name": "HSE06 perturbation theory, with the ions held, on the structure from r²SCAN", "program": "dft", "known_error": "In our tests of HSE06 on 19 crystals without moments, the electronic permittivity was typically 2% from the measured one, and at worst 35% too low."}, "notes": ["The indices and the reflectance, at normal incidence, hold well below the gap and above the vibrations, and the polarisability is by Clausius and Mossotti's relation. A single permittivity is a mean over directions, and the single index and the reflectance follow from the mean electronic permittivity. The principal indices are listed lowest first, and the birefringence is their spread.", "Tensors have x along a and y in the plane of a and b, and a Born tensor is that of the atom at its site's listed position, with a row for each direction of the field.", "The structure's stability wasn't tested in HSE06.", "The remaining notes are on the crystal's structure and ground state.", "The ground state's two gaps alone don't show whether spin–orbit coupling has inverted the bands.", "r²SCAN puts Cu's and Ag's filled d levels too high, so such a compound's gap is typically 0.6 to 1.1 eV too narrow, and can close.", "With spin–orbit coupling a gap in r²SCAN is usually too narrow, unless the bands are inverted, so it needn't be nearer the real one than the gap without."], "caution": "Some of these results are doubtful; see the notes after them.", "structure": {"origin_choice": 2, "cell": {"a": 3.992, "c": 9.575}, "sites": [["Ag", "2a", 0.75, 0.25, 0], ["Bi", "2c", 0.25, 0.25, 0.3716], ["O", "2b", 0.75, 0.25, 0.5], ["Se", "2c", 0.25, 0.25, 0.7982]], "relaxed_in": "r²SCAN", "starting_structure": "a calculated one, made by putting other elements into a structure from the Materials Project or the Crystallography Open Database and relaxing it with the learned potential PET-OMat"}, "values": {"electronic_permittivity": 10.3, "refractive_index": 3.21, "principal_refractive_indices": [3.098, 3.259, 3.259], "birefringence": 0.16, "reflectance_below_the_gap": 0.275, "electronic_polarisability_Å3_per_formula_unit": 13.8, "electronic_permittivity_tensor": [[10.6, 0, 0], [0, 10.6, 0], [0, 0, 9.6]], "born_charges_e": [{"site": "Ag", "mean": 1.31, "tensor": [[1.23, 0, 0], [0, 1.23, 0], [0, 0, 1.47]]}, {"site": "Bi", "mean": 6.08, "tensor": [[6.4, 0, 0], [0, 6.4, 0], [0, 0, 5.46]]}, {"site": "O", "mean": -4.16, "tensor": [[-4.21, 0, 0], [0, -4.21, 0], [0, 0, -4.06]]}, {"site": "Se", "mean": -3.24, "tensor": [[-3.42, 0, 0], [0, -3.42, 0], [0, 0, -2.88]]}]}, "ground_state": {"method": "r²SCAN", "program": "dft", "energy_above_hull_meV_per_atom": 0, "magnetic_order": "none"}, "notes_on_the_results": {"notes": ["Those differ slightly, which adds to the error of any difference between the runs, and can by itself fail a check.", "The field's first k-mesh was too coarse, so HSE06's response is from a finer one.", "Where the gap without exact exchange is narrow or closed, as it is here, HSE06's electronic permittivity can be far off. In our test on PbS, as HSE06 relaxed it, it was 24% too low.", "Spin–orbit coupling may invert the bands, and these values, which leave it out, could then be far off."]}, "run_times": {"this_property": ["HSE06 single point (8 atoms, 64 k-points): 13 s on 16 vCPUs (AMD EPYC).", "HSE06 DFPT permittivity and Born charges with their ground state (8 atoms, 64 k-points): 4.8 min on 16 vCPUs (AMD EPYC).", "r²SCAN DFPT permittivity and Born charges with their ground state (8 atoms, 64 k-points): 94 s on 4 vCPUs (AMD EPYC).", "r²SCAN DFPT permittivity and Born charges with their ground state (8 atoms, 144 k-points, 486-point k-mesh for the density and further k-points of its own for the field's response): 43 s on 16 vCPUs (AMD EPYC).", "HSE06 DFPT permittivity and Born charges with their ground state (8 atoms, 216 k-points, further k-points of its own for the field's response): 1.8 min on 32 vCPUs (AMD EPYC).", "Together these used 2.6 vCPU-hours."]}}